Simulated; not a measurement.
{"formula": "YAuSe2", "space_group": "Ima2", "property": "effective masses", "method": {"name": "r²SCAN without spin–orbit coupling or phonons, as the bare bands' conductivity masses, averaged over each edge's carriers at 300 K", "program": "The DFT code and BoltzTraP2 26.3.1", "known_error": "In our tests against HSE06 with spin–orbit coupling, r²SCAN's mean masses were 8% off for the electrons of 12 semiconductors and 13% off for the holes of nine, which were mostly too light."}, "notes": ["A carrier's mass is the harmonic mean over directions.", "The distance to the next band is the least at one k-point, among the states within 0.1 eV of the edge.", "Spin–orbit coupling on its heavy atoms can change the masses markedly.", "Coordinates of k are in the reciprocal axes of the conventional cell."], "caution": "The crystal's structure or ground state is in some doubt; see the notes after the results.", "values": {"electron_mass_mₑ": 0.28, "electron_masses_by_direction_mₑ": {"along a": 0.18, "along b": 0.23, "along c": 1.2}, "electron_density_of_states_mass_mₑ": 0.91, "effective_density_of_conduction_states_at_300_K_per_cm3": 2.2e+19, "conduction_bottom_at": "zone-boundary point k = (0.5, 0.5, 0)", "distance_to_the_next_conduction_band_eV": 0.15, "hole_mass_mₑ": 0.42, "hole_masses_by_direction_mₑ": {"along c": 0.17, "along a": 1.2, "along b": 2.7}, "hole_density_of_states_mass_mₑ": 1.0, "effective_density_of_valence_states_at_300_K_per_cm3": 2.6e+19, "valence_top_at": "Γ", "distance_to_the_next_valence_band_eV": 0.13}, "structure": {"cell": {"a": 7.841, "b": 3.903, "c": 12.495}, "sites": [["Y", "4b", 0.25, 0.0148, 0], ["Au", "4a", 0, 0, 0.1957], ["Se", "4a", 0, 0, 0.4237], ["Se", "4b", 0.25, 0.6041, 0.1844]], "relaxed_in": "r²SCAN", "starting_structure": "a calculated one from the Alexandria database"}, "ground_state": {"method": "r²SCAN", "program": "dft", "energy_above_hull_meV_per_atom": 88, "magnetic_order": "none"}, "notes_on_the_results": {"notes": ["The remaining notes are on the crystal's structure and ground state.", "Another structure of this formula, one built by analogy with a form of YAgSe₂, in space group Pnma, lies 32 meV per atom below the crystal.", "At its size, the gap in r²SCAN is typically 20 to 40% too narrow, by our tests, and can be under half the real one."]}, "run_times": {"this_property": ["r²SCAN single point with band energies, 2 runs (8 atoms, 48 k-points): 10 s (bands at 1 k-point) and 22 s (bands at 60 k-points) on 4 vCPUs (Intel Xeon).", "r²SCAN single point with band energies, 5 runs (8 atoms, 48 k-points): from 14 s to 22 s (both of those: bands at 320 k-points) on 16 vCPUs, summing to 90 s.", "BoltzTraP2, band interpolation and Boltzmann transport (8 atoms, 4 bands, 812 irreducible k-points): 26 s on 4 vCPUs (Intel Xeon).", "Together these used 28 vCPU-minutes."]}}